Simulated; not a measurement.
{"series": "recombinative desorption, as the reaction changes (crystal: Si; face: (001)-2×1; cover of the other sites: H; site: the two atoms of one dimer; a guest atom: with one As atom just under the site)", "what_changes": "the reaction", "about": "These values are gathered from the members' own records, and the series may have further members that aren't given here. A pair of members is compared in the methods that have both. The methods disagree on it if two put it in opposite orders, each by more than any stated margin, and it's otherwise too close to tell if one is within that margin. Signs are counted likewise. A percentage is null where the mean size is within the margin. Agreement between methods doesn't show that they're right.", "quantities": [{"quantity": "the barrier from the lowest earlier minimum on the surface to the saddle, in eV", "methods_and_checks": ["Plane-wave PAW DFT on slabs in the DFT code, with no zero-point terms. A learned potential proposed the structures, r²SCAN+rVV10 converged them, and any other method is a single point on those. This sort of step missed our check against measurements. Against 6 measured barriers to the desorption of H₂ from Si, Ge and diamond, and of HCl and HBr from Ge, with zero-point terms added and the lowest of our mechanisms for each, r²SCAN+rVV10 was off by 0.33 eV on average (15% of their mean size), and too high in 4. On the same structures the error was 0.34 eV (15%) in HSE06-D3(BJ), 0.43 eV (19%) in rev-vdW-DF2, 0.49 eV (21%) in RPBE. Of 8 differences over 0.3 eV between those cases, r²SCAN+rVV10 had the right sign in 8, and was off by 0.63 eV (39%) on average. Most of the references rest on desorption peaks with an assumed prefactor, and are uncertain by about 15%. The largest misses, on diamond, are each for one mechanism. RPBE has no dispersion term, so can put a state that dispersion binds, as it does a large adsorbed molecule, far too high. The methods' agreement is therefore also counted without it."], "members": [{"member": "Cl* + H* → HCl(g), at the two atoms of one dimer (Si–Cl and Si–H)", "note": "Its own record lists a doubt. The program warned of one of its states in HSE06-D3(BJ).", "r²SCAN+rVV10": 2.08, "HSE06-D3(BJ)": 2.11, "rev-vdW-DF2": 1.96, "RPBE": 1.93}, {"member": "H* + H* → H₂(g), at the two atoms of one dimer (Si–H and Si–H)", "note": "Its own record lists a doubt. The program warned of one of its states in HSE06-D3(BJ).", "r²SCAN+rVV10": 2.29, "HSE06-D3(BJ)": 2.3, "rev-vdW-DF2": 2.13, "RPBE": 2.12}], "agreement": {"margin": 0.03, "all methods but RPBE": {"on_each_member's_sign": {"agree": 2, "disagree": 0}, "on_each_pair's_order": {"agree": 1, "disagree": 0}}, "all methods": {"on_each_member's_sign": {"agree": 2, "disagree": 0}, "on_each_pair's_order": {"agree": 1, "disagree": 0}}, "HSE06-D3(BJ) against r²SCAN+rVV10": {"on_each_member's_sign": {"agree": 2, "disagree": 0}, "on_each_pair's_order": {"agree": 1, "disagree": 0}, "mean_difference": 0.02, "mean_absolute_difference_as_percent_of_the_mean_size": 0.9, "mean_absolute_difference_in_changes_between_members_as_percent_of_their_mean_size": 9.5}, "rev-vdW-DF2 against r²SCAN+rVV10": {"on_each_member's_sign": {"agree": 2, "disagree": 0}, "on_each_pair's_order": {"agree": 1, "disagree": 0}, "mean_difference": -0.14, "mean_absolute_difference_as_percent_of_the_mean_size": 6.4, "mean_absolute_difference_in_changes_between_members_as_percent_of_their_mean_size": 19.0}, "RPBE against r²SCAN+rVV10": {"on_each_member's_sign": {"agree": 2, "disagree": 0}, "on_each_pair's_order": {"agree": 1, "disagree": 0}, "mean_difference": -0.16, "mean_absolute_difference_as_percent_of_the_mean_size": 7.3, "mean_absolute_difference_in_changes_between_members_as_percent_of_their_mean_size": 9.5}}}, {"quantity": "the largest rise on the whole way from the reactants to the products, any desorption included, in eV", "methods_and_checks": ["Plane-wave PAW DFT on slabs in the DFT code, with no zero-point terms. A learned potential proposed the structures, r²SCAN+rVV10 converged them, and any other method is a single point on those. This sort of step missed our check against measurements. Against 6 measured barriers to the desorption of H₂ from Si, Ge and diamond, and of HCl and HBr from Ge, with zero-point terms added and the lowest of our mechanisms for each, r²SCAN+rVV10 was off by 0.33 eV on average (15% of their mean size), and too high in 4. On the same structures the error was 0.34 eV (15%) in HSE06-D3(BJ), 0.43 eV (19%) in rev-vdW-DF2, 0.49 eV (21%) in RPBE. Of 8 differences over 0.3 eV between those cases, r²SCAN+rVV10 had the right sign in 8, and was off by 0.63 eV (39%) on average. Most of the references rest on desorption peaks with an assumed prefactor, and are uncertain by about 15%. The largest misses, on diamond, are each for one mechanism. RPBE has no dispersion term, so can put a state that dispersion binds, as it does a large adsorbed molecule, far too high. The methods' agreement is therefore also counted without it."], "members": [{"member": "Cl* + H* → HCl(g), at the two atoms of one dimer (Si–Cl and Si–H)", "note": "Its own record lists a doubt. The program warned of one of its states in HSE06-D3(BJ).", "r²SCAN+rVV10": 2.17, "HSE06-D3(BJ)": 2.11, "rev-vdW-DF2": 2.02, "RPBE": 1.93}, {"member": "H* + H* → H₂(g), at the two atoms of one dimer (Si–H and Si–H)", "note": "Its own record lists a doubt. The program warned of one of its states in HSE06-D3(BJ).", "r²SCAN+rVV10": 2.29, "HSE06-D3(BJ)": 2.3, "rev-vdW-DF2": 2.13, "RPBE": 2.12}], "agreement": {"margin": 0.03, "all methods but RPBE": {"on_each_member's_sign": {"agree": 2, "disagree": 0}, "on_each_pair's_order": {"agree": 1, "disagree": 0}}, "all methods": {"on_each_member's_sign": {"agree": 2, "disagree": 0}, "on_each_pair's_order": {"agree": 1, "disagree": 0}}, "HSE06-D3(BJ) against r²SCAN+rVV10": {"on_each_member's_sign": {"agree": 2, "disagree": 0}, "on_each_pair's_order": {"agree": 1, "disagree": 0}, "mean_difference": -0.025, "mean_absolute_difference_as_percent_of_the_mean_size": 1.6, "mean_absolute_difference_in_changes_between_members_as_percent_of_their_mean_size": 58.3}, "rev-vdW-DF2 against r²SCAN+rVV10": {"on_each_member's_sign": {"agree": 2, "disagree": 0}, "on_each_pair's_order": {"agree": 1, "disagree": 0}, "mean_difference": -0.155, "mean_absolute_difference_as_percent_of_the_mean_size": 7.0, "mean_absolute_difference_in_changes_between_members_as_percent_of_their_mean_size": 8.3}, "RPBE against r²SCAN+rVV10": {"on_each_member's_sign": {"agree": 2, "disagree": 0}, "on_each_pair's_order": {"agree": 1, "disagree": 0}, "mean_difference": -0.205, "mean_absolute_difference_as_percent_of_the_mean_size": 9.2, "mean_absolute_difference_in_changes_between_members_as_percent_of_their_mean_size": 58.3}}}, {"quantity": "the reaction energy, in eV", "methods_and_checks": ["Plane-wave PAW DFT on slabs in the DFT code, with no zero-point terms. A learned potential proposed the structures, r²SCAN+rVV10 converged them, and any other method is a single point on those. This sort of step missed our check against measurements. Against 6 measured barriers to the desorption of H₂ from Si, Ge and diamond, and of HCl and HBr from Ge, with zero-point terms added and the lowest of our mechanisms for each, r²SCAN+rVV10 was off by 0.33 eV on average (15% of their mean size), and too high in 4. On the same structures the error was 0.34 eV (15%) in HSE06-D3(BJ), 0.43 eV (19%) in rev-vdW-DF2, 0.49 eV (21%) in RPBE. Of 8 differences over 0.3 eV between those cases, r²SCAN+rVV10 had the right sign in 8, and was off by 0.63 eV (39%) on average. Most of the references rest on desorption peaks with an assumed prefactor, and are uncertain by about 15%. The largest misses, on diamond, are each for one mechanism. RPBE has no dispersion term, so can put a state that dispersion binds, as it does a large adsorbed molecule, far too high. The methods' agreement is therefore also counted without it."], "members": [{"member": "Cl* + H* → HCl(g), at the two atoms of one dimer (Si–Cl and Si–H)", "note": "Its own record lists a doubt. The program warned of one of its states in HSE06-D3(BJ).", "r²SCAN+rVV10": 2.17, "HSE06-D3(BJ)": 2.06, "rev-vdW-DF2": 2.02, "RPBE": 1.64}, {"member": "H* + H* → H₂(g), at the two atoms of one dimer (Si–H and Si–H)", "note": "Its own record lists a doubt. The program warned of one of its states in HSE06-D3(BJ).", "r²SCAN+rVV10": 1.3, "HSE06-D3(BJ)": 1.22, "rev-vdW-DF2": 1.16, "RPBE": 0.99}], "agreement": {"margin": 0.03, "all methods but RPBE": {"on_each_member's_sign": {"agree": 2, "disagree": 0}, "on_each_pair's_order": {"agree": 1, "disagree": 0}}, "all methods": {"on_each_member's_sign": {"agree": 2, "disagree": 0}, "on_each_pair's_order": {"agree": 1, "disagree": 0}}, "HSE06-D3(BJ) against r²SCAN+rVV10": {"on_each_member's_sign": {"agree": 2, "disagree": 0}, "on_each_pair's_order": {"agree": 1, "disagree": 0}, "mean_difference": -0.095, "mean_absolute_difference_as_percent_of_the_mean_size": 5.5, "mean_absolute_difference_in_changes_between_members_as_percent_of_their_mean_size": 3.4}, "rev-vdW-DF2 against r²SCAN+rVV10": {"on_each_member's_sign": {"agree": 2, "disagree": 0}, "on_each_pair's_order": {"agree": 1, "disagree": 0}, "mean_difference": -0.145, "mean_absolute_difference_as_percent_of_the_mean_size": 8.4, "mean_absolute_difference_in_changes_between_members_as_percent_of_their_mean_size": 1.1}, "RPBE against r²SCAN+rVV10": {"on_each_member's_sign": {"agree": 2, "disagree": 0}, "on_each_pair's_order": {"agree": 1, "disagree": 0}, "mean_difference": -0.42, "mean_absolute_difference_as_percent_of_the_mean_size": 24.2, "mean_absolute_difference_in_changes_between_members_as_percent_of_their_mean_size": 25.3}}}]}